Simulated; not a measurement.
{"formula": "Zn2NiTa2O8", "space_group": "C2/c", "property": "band gap and magnetic moments under pressure", "method": {"name": "r²SCAN+U (U = 2.4 eV on Ni), from cells of slightly less and more volume with the shape and atoms relaxed, at 0 K", "program": "dft", "known_error": "In our tests of r²SCAN on nine mostly stiff crystals without moments, the gap's dE/d ln V was on average 1.0 eV from the measured one and its dE/dP 7 meV per GPa, though a soft crystal's error per GPa can be many times that, and those tests say nothing of a magnet's slopes."}, "notes": ["The slopes leave out spin–orbit coupling, which can change them.", "The remaining notes are on the crystal's structure and ground state.", "In our tests on oxides of divalent Mn or Ni, the gap in r²SCAN with a U was mostly too narrow, by up to 1.8 eV.", "r²SCAN+U can choose the wrong magnetic order, or give one to a crystal that really has none."], "caution": "Some of these results are doubtful; see the notes after them.", "values": {"gap_slope_with_pressure_meV_per_GPa": null, "gap_slope_with_log_volume_eV": null, "least_direct_gap_slope_with_log_volume_eV": -1.98, "log_moment_slope_with_log_volume": -0.03, "hydrostatic_bulk_modulus_GPa": 153}, "structure": {"cell": {"a": 18.934, "b": 5.855, "c": 5.199, "beta": 90.23}, "sites": [["Zn", "8f", 0.2194, 0.155, 0.2641], ["Ni", "4e", 0, 0.1402, 0.25], ["Ta", "8f", 0.1134, 0.339, 0.7611], ["O", "8f", 0.058, 0.121, 0.914], ["O", "8f", 0.068, 0.3843, 0.4229], ["O", "8f", 0.1785, 0.3992, 0.06], ["O", "8f", 0.1926, 0.1456, 0.634]], "relaxed_in": "r²SCAN+U (U = 2.4 eV on Ni)", "starting_structure": "a calculated one from the Materials Project"}, "ground_state": {"method": "r²SCAN+U", "program": "dft", "energy_above_hull_meV_per_atom": 9, "band_gap_eV": 3.64, "band_gap_with_spin_orbit_eV": 3.63, "magnetic_order": "ferromagnetic", "kind_of_order_is_decided_in_this_method": false}, "notes_on_the_results": {"notes": ["With 2% less and more volume (steps of 0.02 in ln V), and the shape and atoms relaxed, in the same magnetic order, the pressure changes by +3.24 and −2.89 GPa, which is a bulk modulus of 153 GPa. Each 1% of volume changes a by 0.50%, b by 0.17% and c by 0.33%, and the angles too.", "The r²SCAN+U gap changes by −17 meV when squeezed and by +9 meV when stretched. Those make no single slope. The squeezed side alone gives a dE/d ln V of 0.84 eV and the stretched side 0.44, and neither counts as a result.", "The least direct gap changes by +39 meV when squeezed and by −40 meV when stretched, so its dE/d ln V is −1.98 eV and its dE/dP is 12.9 meV per GPa.", "The integral of the spin density's size, which is 0.16 μB per atom, changes by +0.05% when squeezed and by −0.05% when stretched, so d ln m/d ln V is −0.03. The net moment doesn't change.", "The remaining notes are on the crystal's structure and ground state.", "The magnetic order is undecided, since the lowest states are too close to rank with confidence.", "The gap depends on the order: in r²SCAN+U and on the same k-points, another state, with opposed spins and no net moment, has a gap that is 0.17 eV wider."]}, "run_times": {"this_property": ["r²SCAN+U relaxation in a fixed cell, 7 runs (26 atoms, 128 k-points, spin-polarised): from 28 s (1 step) to 94 s (6 steps) on 16 vCPUs (AMD EPYC), summing to 8.1 min.", "r²SCAN+U single point with band energies, 3 runs (26 atoms, 128 k-points, spin-polarised): from 26 s (bands at 34 k-points) to 33 s (bands at 61 k-points) on 16 vCPUs (AMD EPYC), summing to 87 s.", "Together these used 2.5 vCPU-hours."]}}